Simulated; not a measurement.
{"formula": "WTeO6", "space_group": "R-3", "property": "Seebeck coefficient against doping and temperature", "of": {"carriers": "electrons"}, "method": {"name": "Boltzmann equation at a constant relaxation time, on r²SCAN's bands with spin–orbit coupling", "program": "The DFT code and BoltzTraP2 26.3.1", "known_error": "In our only tests with gaps over 1 eV in r²SCAN, on three oxides and TiCoSb, whose gaps reach 2.2 eV, it fell short of all 14 measured coefficients, typically by a third."}, "notes": ["BoltzTraP2 interpolated the bands from 350 k-points that symmetry leaves distinct, and misses further points near the edges by about 1 meV.", "Each mass is that of one parabolic band with as many electrons and the same conductivity or Seebeck coefficient.", "The values without an axis are for grains of all orientations side by side.", "While one sign of carrier conducts, the coefficient depends on how the relaxation time changes with energy, and not on its length. The second set of values has scattering in proportion to the density of states, which in doped crystals missed measurements by more, nearly always falling short, and sometimes had the wrong sign.", "The highest power factor is sought among the dopings of 10¹⁷ to 10²¹ per cm³ that give the coefficient the carriers' own sign, and leave the Fermi level within 0.5 eV of the gap.", "Doping only moves the Fermi level in the static crystal's bands, which is crude at 10²¹ per cm³. Phonon drag and polarons are left out, and whether the crystal can be so doped or so heated isn't calculated.", "The remaining notes are on the crystal's structure and ground state.", "The gap in r²SCAN is typically 20 to 30% too narrow, by our tests."], "values": {"net_doping_per_cm3": [1e+18, 1e+19, 1e+20, 1e+21], "seebeck_coefficient_microvolt_per_K": {"300 K": [-530, -334, -152, -42], "600 K": [-622, -424, -232, -81], "900 K": [-677, -479, -284, -115]}, "seebeck_coefficient_with_scattering_by_density_of_states_microvolt_per_K": {"300 K": [-479, -284, -112, -17], "600 K": [-569, -371, -182, -37], "900 K": [-619, -421, -227, -60]}, "seebeck_coefficient_by_axis_microvolt_per_K": {"a": {"300 K": [-531, -334, -152, -43], "600 K": [-623, -425, -233, -83], "900 K": [-678, -480, -286, -118]}, "c": {"300 K": [-529, -333, -151, -40], "600 K": [-620, -422, -230, -78], "900 K": [-673, -475, -280, -110]}}, "conductivity_over_relaxation_time_1e18_per_ohm_m_s": {"300 K": [0.043, 0.43, 4.3, 37], "600 K": [0.041, 0.41, 4.1, 36], "900 K": [0.039, 0.39, 3.8, 34]}, "conductivity_over_relaxation_time_by_axis_1e18_per_ohm_m_s": {"a": {"300 K": [0.043, 0.43, 4.2, 37], "600 K": [0.041, 0.41, 4.1, 36], "900 K": [0.039, 0.39, 3.8, 34]}, "c": {"300 K": [0.044, 0.44, 4.3, 37], "600 K": [0.042, 0.41, 4.1, 35], "900 K": [0.038, 0.38, 3.8, 33]}}, "fermi_level_above_the_conduction_band_bottom_eV": {"300 K": [-0.09, -0.03, 0.05, 0.25], "600 K": [-0.25, -0.12, 0.01, 0.24], "900 K": [-0.42, -0.24, -0.05, 0.21]}, "conductivity_mass_in_electron_masses": {"300 K": [0.65, 0.65, 0.66, 0.76], "600 K": [0.68, 0.68, 0.69, 0.79], "900 K": [0.73, 0.73, 0.74, 0.84]}, "seebeck_mass_in_electron_masses": {"300 K": [1.3, 1.3, 1.3, 1.4], "600 K": [1.4, 1.4, 1.4, 1.4], "900 K": [1.4, 1.4, 1.4, 1.4]}, "highest_power_factor_over_relaxation_time_1e10_W_per_m_K2_s": {"300 K": 10, "600 K": 27, "900 K": 46}, "doping_at_that_power_factor_per_cm3": {"300 K": 1e+20, "600 K": 4e+20, "900 K": 6e+20}, "seebeck_coefficient_at_that_power_factor_microvolt_per_K": {"300 K": -132, "600 K": -137, "900 K": -147}, "gap_of_these_bands_eV": 2.41}, "structure": {"cell": {"a": 5.069, "c": 13.114}, "sites": [["W", "3a", 0, 0, 0], ["Te", "3b", 0, 0, 0.5], ["O", "18f", 0.0003, 0.3964, 0.2504]], "relaxed_in": "r²SCAN", "starting_structure": "a calculated one from the Alexandria database"}, "ground_state": {"method": "r²SCAN", "program": "dft", "energy_above_hull_meV_per_atom": 22, "magnetic_order": "none"}, "notes_on_the_results": {"notes": ["The bands have a gap of 2.41 eV, against a gap of 2.42 eV without spin–orbit coupling.", "Within 0.3 eV of their bottom, the conduction bands have minima at the zone-boundary point k = (0, 0.5, 1) (3 valleys). Here k is in the reciprocal axes of the conventional cell. Valleys with a barrier of under 15 meV between them count as one."]}, "run_times": {"this_property": ["r²SCAN+SOC single point with band energies, 3 runs (8 atoms, 98 k-points): from 5 s (bands at 79 k-points) to 18 s (bands at 237 k-points) on 16 vCPUs, summing to 32 s.", "BoltzTraP2, band interpolation and Boltzmann transport (8 atoms, 9 bands, 350 irreducible k-points): 9 s on 4 vCPUs (AMD EPYC).", "BoltzTraP2, band interpolation and search for valleys (8 atoms, 9 bands, 350 irreducible k-points): 4 s on 4 vCPUs (AMD EPYC).", "Together these used 9.4 vCPU-minutes."]}}